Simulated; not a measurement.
{"formula": "ZnBeTe2", "space_group": "Pmn2_1", "property": "point defect", "of": {"defect": "Li on Be's site"}, "method": {"name": "r²SCAN+rVV10 supercell at one k-point, searched from several starting structures in PBEsol, corrected for its size, and set against HSE06's band edges", "program": "VASP 6.6.1, with our DFT code for the band edges and the permittivity, and pydefect 0.10.1 for the correction", "known_error": "Twenty-four acceptors' levels were 0.26 eV from measured ones on average, and mostly too deep; formation energies were 0.5 eV off for Schottky and Frenkel pairs, nearly all in halides, and a like calculation of neutral oxygen vacancies was 0.8 eV off."}, "notes": ["Charges from +1 to −1 were calculated, in a supercell of 48 atoms whose images lie 10.2 Å apart. There, at one mean-value k-point, away from Γ, VASP relaxed eight defect structures with PBEsol, and then, with r²SCAN+rVV10, the best at each charge that the defect held. A relaxation stops, often at its first step in the second functional, once it is predicted to gain under 4 meV more in the first or 8 meV in the second, and that gain is counted. One that runs out of steps may have up to 50 meV left. The size correction (after Kumagai and Oba) uses a static permittivity of 9.2 to 9.4 by axis.", "The remaining notes are on the crystal's structure and ground state.", "The gap in r²SCAN+rVV10 is typically 20 to 30% too narrow, by our tests.", "With spin–orbit coupling a gap in r²SCAN+rVV10 is usually too narrow, so it needn't be nearer the real one than the gap without."], "caution": "Some of these results are doubtful; see the notes after them.", "structure": {"cell": {"a": 4.134, "b": 8.298, "c": 5.859}, "sites": [["Zn", "2a", 0, 0.1342, 0], ["Be", "2a", 0, 0.6169, 0.0014], ["Te", "2a", 0, 0.3887, 0.2672], ["Te", "2a", 0, 0.8625, 0.229]], "relaxed_in": "r²SCAN+rVV10", "starting_structure": "a calculated one from the Alexandria database"}, "values": {"host_band_gap_eV": 2.63, "stable_charges": [0, -1], "transition_levels": [{"charges": "0/-1", "above_valence_band_eV": 0.06, "below_conduction_band_eV": 2.56, "kind": "shallow acceptor"}], "formation_energy_with_fermi_level_at_valence_band_top_eV": {"0": 1.0, "-1": 1.06}, "formation_energy_with_fermi_level_in_mid_gap_eV": -0.25, "growth_for_these_energies": {"favours_the_defect": "most", "chemical_potentials_from_elements_at_0_K_eV": {"Li": -1.77, "Be": -0.92}, "in_equilibrium_with": ["the phases into which the crystal would decompose, in its place", "elemental Te", "solid BeTe from the Materials Project", "solid Li₂Te from the Materials Project"]}}, "ground_state": {"method": "r²SCAN+rVV10", "program": "our DFT code", "energy_above_hull_meV_per_atom": 13, "magnetic_order": "none"}, "notes_on_the_results": {"notes": ["Aligned by the mean electrostatic potential, HSE06's valence-band top lies 0.27 eV below r²SCAN+rVV10's, and its conduction-band bottom 0.17 eV above r²SCAN+rVV10's, whose gap is 2.19 eV with the supercell's settings. These values leave out spin–orbit coupling, which narrows the ground state's gap by 0.25 eV. Unless it is said below, a deep level stays put while those edges move, so its depth changes by that edge's shift.", "The level (0/−1) is shallow: no deeper state of its hole was found by a search that began in PBEsol, and a hydrogen-like model with a calculated band mass of 0.4 free-electron masses binds it by roughly 0.063 eV.", "At a charge of −1, it has 4 Te at 2.61 Å, where Be had 4 Te at 2.44 to 2.48 Å.", "These energies put the crystal 13 meV per atom above its competing phases of other formulas, which is within the functional's error, so it is taken as level with them, which narrows the chemical potentials' range or fixes them.", "With the Fermi level less than 1.56 eV below the conduction-band bottom its energy is below zero, so it would form until it had pushed the Fermi level back.", "Only the nearest neighbours are listed, so longer bonds may be left out. HSE06 often makes so wide a gap too narrow, by a few tenths of an eV or, in the widest, by over 2 eV, so levels may lie further from one edge or both than is given, and one just inside the true gap may be missed. The edges' error also passes into the formation energies of charged states, and of those with a shallow or localised carrier."]}, "run_times": {"this_property": ["Our DFT code, r²SCAN single point, 2 runs (8 atoms): 7 s (48 k-points) and 15 s (210 k-points) on 4 vCPUs (AMD EPYC).", "Our DFT code, r²SCAN single point with band energies, 2 runs (8 atoms, 48 k-points): 13 s (bands at 18 k-points) and 26 s (bands at 87 k-points) on 4 vCPUs (AMD EPYC).", "Our DFT code, HSE06 single point with band energies (8 atoms, 64 k-points, bands at 1 k-point): 46 s on 16 vCPUs (Intel Xeon).", "Our DFT code, r²SCAN single point with band energies (8 atoms, 108 k-points, bands at 4 k-points): 11 s on 4 vCPUs (Intel Xeon).", "Our DFT code, r²SCAN DFPT Γ-point phonons, permittivity and Born charges with their ground state (8 atoms, 80 k-points, 350-point k-mesh for the density and further k-points of its own for the field's response): 74 s on 16 vCPUs (Intel Xeon).", "pydefect, finite-size charge corrections, 7 runs: 2 to 3 s each on 4 vCPUs (AMD EPYC), summing to 15 s.", "Its runs, timed or not, include those on the perfect crystal, and any on an element, but not those behind its hull of competing phases."]}}